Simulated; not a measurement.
{"material": "amorphous Ba₂Ta₂O₇ on Si", "family": "amorphous insulators on silicon, germanium and other cubic channels", "design": {"channel": "Si", "host": "Ta", "guest": "Ba", "share": 0.5, "nitrogen": 0}, "what": "one cell of amorphous Ba₂Ta₂O₇", "formula": "Ba18Ta18O63", "method": "Quenched from the melt with the learned potential PET-MAD, which also gave the vibrations, and relaxed with its cell in r²SCAN (our DFT code). The gap with vibrations is from one snapshot, so its difference from the gap at rest is noisy. A gap is at Γ. It passes over one filled level for every 20 anions, and up to as many empty ones that are spread over fewer than ten atoms. The optical permittivity is from r²SCAN in VASP.", "check_against_measurements": {"summary": "This method failed its check, against internal photoemission from one group on 12 channels and photoemission from seven groups on silicon. Between channels, a change in the insulator's conduction edge over the channel's valence edge was 0.68 eV off (root mean square), where 0.5 was allowed and predicting no change gives 0.70. A change of insulator was 0.69 eV off for electrons, against 0.64, and 0.87 for holes, against 0.92. Without silica, both were about twice as far off as predicting no change. Against internal photoemission, the conduction edges of insulators other than silica lay 0.5 eV too low on silicon, on average, and 0.5 eV too high on germanium. Barriers for holes were 0.7 eV too high on average, and Al₂O₃'s and HfO₂'s on silicon 0.9 to 2.3 eV too high. Nine of the alloy channels weren't compared, SiGe among them. The channel's gap, which the barrier for electrons subtracts, is unchecked, as are the density, the permittivity and the bonds.", "properties": {}}, "caveats": ["By our own rule, a cell is partly crystallised if its cations' strongest Bragg peak is over half a perfect crystal's. Glassy ones have 0.15 to 0.4 of it, and some lie between.", "The hybrid's gaps of these glasses can miss those of real films by about 2 eV either way. Silica's is 9.9 eV against a measured 8.9 (Afanas'ev and Stesmans, 2000)."], "quench_ps": 14.1, "partly_crystallised": false, "density_g_cm3": 6.186, "optical_permittivity_zz": 3.294, "gap_ev": {"r2scan": 4.114, "hse06": 5.171, "dielectric_dependent_pbe0": 6.434, "dielectric_dependent_pbe0_with_vibrations": 5.818}, "cations": {"Ba": {"anions_around": 6.722, "median_bond_angstrom": 2.771}, "Ta": {"anions_around": 5.167, "median_bond_angstrom": 1.912}}, "largest_force_left_ev_angstrom": 0.049, "structure_from_learned_potential": {"lattice_angstrom": [[12.233, 0.0, 0.0], [0.0, 12.233, 0.0], [0.0, 0.0, 12.233]], "sites_fractional": [["O", 0.9356, 0.323, 0.3065], ["Ba", 0.4952, 0.4667, 0.4952], ["Ba", 0.744, 0.9808, 0.7204], ["O", 0.9013, 0.354, 0.9405], ["O", 0.5019, 0.9367, 0.4279], ["O", 0.82, 0.4939, 0.1367], ["O", 0.7105, 0.1926, 0.6977], ["Ba", 0.6967, 0.9772, 0.3163], ["O", 0.1401, 0.2082, 0.3537], ["O", 0.9125, 0.0136, 0.2706], ["Ta", 0.6707, 0.2028, 0.5391], ["O", 0.5598, 0.065, 0.8243], ["O", 0.1305, 0.3981, 0.1294], ["O", 0.8203, 0.8306, 0.8932], ["O", 0.9931, 0.2741, 0.6996], ["Ba", 0.2367, 0.009, 0.1121], ["O", 0.355, 0.9344, 0.7482], ["O", 0.5872, 0.5769, 0.7587], ["Ta", 0.5482, 0.2093, 0.7525], ["O", 0.5522, 0.6856, 0.4607], ["O", 0.7685, 0.777, 0.3698], ["Ba", 0.3926, 0.7273, 0.3125], ["O", 0.9581, 0.7343, 0.5449], ["O", 0.4351, 0.9677, 0.9794], ["Ta", 0.4849, 0.631, 0.8546], ["O", 0.1994, 0.6269, 0.0767], ["O", 0.7495, 0.3179, 0.4826], ["O", 0.2513, 0.0808, 0.8997], ["Ta", 0.4598, 0.0674, 0.481], ["Ta", 0.921, 0.0857, 0.1398], ["Ba", 0.19, 0.6066, 0.8557], ["Ta", 0.8849, 0.4915, 0.9993], ["O", 0.7577, 0.5841, 0.5331], ["O", 0.07, 0.8145, 0.9471], ["O", 0.2779, 0.5551, 0.2923], ["O", 0.1912, 0.8162, 0.55], ["O", 0.5686, 0.1695, 0.1981], ["Ba", 0.1425, 0.9488, 0.7134], ["O", 0.4104, 0.5216, 0.9261], ["O", 0.0935, 0.0571, 0.5222], ["O", 0.6238, 0.9219, 0.1162], ["Ta", 0.2074, 0.083, 0.4276], ["Ba", 0.7357, 0.7114, 0.0759], ["O", 0.0395, 0.1966, 0.1435], ["Ta", 0.5002, 0.8429, 0.08], ["Ta", 0.3894, 0.0361, 0.8489], ["Ba", 0.9521, 0.2108, 0.5037], ["O", 0.7019, 0.8084, 0.6126], ["Ta", 0.2166, 0.5005, 0.4682], ["Ta", 0.1618, 0.5383, 0.1976], ["O", 0.1198, 0.4376, 0.3307], ["Ba", 0.0432, 0.2062, 0.8939], ["O", 0.0315, 0.0173, 0.0411], ["O", 0.1638, 0.5507, 0.6311], ["Ta", 0.0732, 0.3056, 0.2532], ["Ta", 0.9378, 0.9122, 0.9497], ["O", 0.5418, 0.0867, 0.6092], ["O", 0.1578, 0.3911, 0.8093], ["O", 0.3956, 0.1903, 0.7832], ["O", 0.3535, 0.2451, 0.1437], ["Ta", 0.449, 0.2356, 0.2593], ["Ba", 0.7411, 0.4178, 0.7506], ["O", 0.0359, 0.6265, 0.2188], ["Ta", 0.0597, 0.7343, 0.0842], ["O", 0.538, 0.721, 0.1638], ["Ba", 0.9271, 0.5329, 0.4062], ["O", 0.0017, 0.5923, 0.9938], ["Ta", 0.6976, 0.7163, 0.4914], ["Ba", 0.7229, 0.3375, 0.2523], ["O", 0.7813, 0.559, 0.9131], ["Ba", 0.648, 0.1108, 0.0163], ["Ba", 0.0184, 0.8406, 0.352], ["Ba", 0.4069, 0.7857, 0.5969], ["O", 0.7636, 0.0858, 0.5088], ["O", 0.9228, 0.803, 0.1027], ["O", 0.0739, 0.3992, 0.5301], ["O", 0.9469, 0.5015, 0.7207], ["Ba", 0.3389, 0.332, 0.9446], ["O", 0.5346, 0.7484, 0.9472], ["O", 0.5837, 0.2961, 0.868], ["Ta", 0.1017, 0.6991, 0.5845], ["O", 0.1944, 0.9751, 0.3313], ["O", 0.1393, 0.8227, 0.173], ["O", 0.3638, 0.1432, 0.3648], ["O", 0.5056, 0.3692, 0.2966], ["Ba", 0.8568, 0.6918, 0.7379], ["O", 0.3168, 0.0411, 0.5389], ["O", 0.3733, 0.6897, 0.774], ["O", 0.3051, 0.3812, 0.4754], ["O", 0.5663, 0.1733, 0.4171], ["O", 0.0769, 0.7362, 0.7332], ["O", 0.1075, 0.6264, 0.4373], ["O", 0.8316, 0.007, 0.0306], ["Ta", 0.062, 0.4108, 0.6869], ["O", 0.3295, 0.601, 0.4998], ["O", 0.9577, 0.9969, 0.8232], ["O", 0.3847, 0.8767, 0.1705], ["O", 0.806, 0.1847, 0.1459], ["O", 0.5547, 0.3038, 0.624]]}, "structure_after_r2scan": {"lattice_angstrom": [[12.147, -0.06, -0.034], [-0.06, 12.345, 0.446], [-0.034, 0.446, 12.075]], "sites_fractional": [["O", 0.9302, 0.3244, 0.2958], ["Ba", 0.4826, 0.4675, 0.4365], ["Ba", 0.7375, 0.9857, 0.7119], ["O", 0.9172, 0.3694, 0.9615], ["O", 0.4845, 0.9396, 0.46], ["O", 0.8264, 0.5103, 0.1388], ["O", 0.7104, 0.2018, 0.6877], ["Ba", 0.6805, 0.9644, 0.3437], ["O", 0.13, 0.2102, 0.3603], ["O", 0.8904, 0.0165, 0.2739], ["Ta", 0.6568, 0.2174, 0.5297], ["O", 0.5708, 0.0686, 0.8285], ["O", 0.1505, 0.3958, 0.1268], ["O", 0.8235, 0.8362, 0.8945], ["O", 0.9758, 0.2839, 0.7007], ["Ba", 0.2398, 0.0144, 0.1061], ["O", 0.3834, 0.9326, 0.7356], ["O", 0.5751, 0.6168, 0.7646], ["Ta", 0.5528, 0.2163, 0.751], ["O", 0.5723, 0.6672, 0.4687], ["O", 0.7851, 0.7424, 0.3564], ["Ba", 0.3181, 0.7645, 0.3337], ["O", 0.9775, 0.7565, 0.5409], ["O", 0.441, 0.9486, 0.9809], ["Ta", 0.4837, 0.6407, 0.8813], ["O", 0.2099, 0.6308, 0.0671], ["O", 0.7311, 0.3305, 0.4543], ["O", 0.2548, 0.0507, 0.8825], ["Ta", 0.4394, 0.07, 0.4989], ["Ta", 0.9137, 0.0868, 0.137], ["Ba", 0.1933, 0.5857, 0.8563], ["Ta", 0.8901, 0.5068, 0.9982], ["O", 0.784, 0.5823, 0.5612], ["O", 0.0744, 0.8319, 0.9384], ["O", 0.2848, 0.5522, 0.2969], ["O", 0.2215, 0.8099, 0.542], ["O", 0.5868, 0.1395, 0.2207], ["Ba", 0.1583, 0.9374, 0.719], ["O", 0.4179, 0.5137, 0.9392], ["O", 0.072, 0.0485, 0.5229], ["O", 0.6299, 0.8925, 0.1446], ["Ta", 0.1882, 0.0759, 0.4284], ["Ba", 0.7419, 0.7207, 0.0856], ["O", 0.0379, 0.1958, 0.1469], ["Ta", 0.4921, 0.8363, 0.1121], ["Ta", 0.401, 0.024, 0.8439], ["Ba", 0.9434, 0.2155, 0.5088], ["O", 0.718, 0.819, 0.585], ["Ta", 0.2104, 0.4985, 0.4676], ["Ta", 0.1762, 0.5338, 0.1922], ["O", 0.1145, 0.4378, 0.3245], ["Ba", 0.036, 0.2112, 0.8949], ["O", 0.0276, 0.0241, 0.0428], ["O", 0.163, 0.5472, 0.6281], ["Ta", 0.07, 0.3059, 0.2473], ["Ta", 0.9385, 0.9213, 0.9484], ["O", 0.5347, 0.0991, 0.6166], ["O", 0.1586, 0.3777, 0.8038], ["O", 0.4014, 0.1849, 0.7858], ["O", 0.378, 0.197, 0.1208], ["Ta", 0.4564, 0.2059, 0.2526], ["Ba", 0.7272, 0.4469, 0.7413], ["O", 0.047, 0.618, 0.2048], ["Ta", 0.075, 0.737, 0.0747], ["O", 0.4816, 0.7118, 0.2013], ["Ba", 0.9256, 0.5317, 0.3821], ["O", 0.0055, 0.6115, 0.9789], ["Ta", 0.717, 0.7037, 0.493], ["Ba", 0.7227, 0.3334, 0.2239], ["O", 0.7801, 0.5654, 0.9077], ["Ba", 0.6373, 0.0871, 0.0277], ["Ba", 0.999, 0.8367, 0.3326], ["Ba", 0.4381, 0.7542, 0.6122], ["O", 0.747, 0.1002, 0.5012], ["O", 0.9382, 0.8011, 0.1061], ["O", 0.0621, 0.4107, 0.527], ["O", 0.9539, 0.5079, 0.7391], ["Ba", 0.3558, 0.3231, 0.9382], ["O", 0.5402, 0.7401, 0.9829], ["O", 0.5822, 0.302, 0.865], ["Ta", 0.1175, 0.7027, 0.575], ["O", 0.1753, 0.9717, 0.3321], ["O", 0.1595, 0.8148, 0.1683], ["O", 0.3507, 0.129, 0.3602], ["O", 0.4981, 0.3482, 0.2542], ["Ba", 0.8838, 0.7047, 0.7439], ["O", 0.2923, 0.0546, 0.5528], ["O", 0.366, 0.7048, 0.8098], ["O", 0.295, 0.3782, 0.4743], ["O", 0.5362, 0.1867, 0.4235], ["O", 0.0982, 0.7283, 0.7278], ["O", 0.1122, 0.6356, 0.4269], ["O", 0.8277, 0.9994, 0.0349], ["Ta", 0.0557, 0.4152, 0.6879], ["O", 0.329, 0.5939, 0.5013], ["O", 0.9561, 0.0098, 0.8184], ["O", 0.3989, 0.9136, 0.1981], ["O", 0.8063, 0.19, 0.1147], ["O", 0.551, 0.3165, 0.6176]]}, "run_times": ["r²SCAN and HSE06 on the channel's crystal in our DFT code (8 atoms): 26 s on 16 vCPUs (Intel Xeon).", "melt, quench and vibrations of the glass with PET-MAD, 6 runs (99 atoms): 1,516 to 2,154 s each on 4 vCPUs (AMD EPYC).", "r²SCAN relaxation of the glass in our DFT code, 6 runs (99 atoms): 281 to 821 s each on 16 vCPUs (AMD EPYC, Intel Xeon).", "levels of the glass in our DFT code, once with HSE06 and twice with dielectric-dependent PBE0, 6 runs (99 atoms): 267 to 786 s each on 16 vCPUs (AMD EPYC, Intel Xeon).", "melt and quench of the insulator on the channel with PET-MAD, 10 runs (203 atoms): 536 to 1,494 s each on 16 vCPUs (AMD EPYC, Intel Xeon).", "r²SCAN relaxation of the stack in our DFT code, 10 runs (203 atoms): 139 to 433 s each on 16 vCPUs (AMD EPYC, Intel Xeon)."]}